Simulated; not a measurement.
{"formula": "C8H8F4I2N2", "space_group": "P2_1/c", "property": "Bader charges", "method": {"name": "r²SCAN+rVV10, with Bader's analysis of the density", "program": "our DFT code", "known_error": "In our tests on over 100 crystals, our DFT code's and VASP's mean charges of an element differed by 0.01 e in the median, and by about 0.3 e at most, in perchlorates, where our DFT code's match a calculation with all the electrons."}, "notes": ["Sites are numbered by element in the order of the structure's list, and are given only where an element's atoms differ by 0.05 e or more.", "A Bader charge is not an oxidation state: in a salt it's usually smaller, and in an alloy it also counts how the atoms share the space.", "Our own script averages the atoms' charges, and gives any maximum of the density on a bond between two like atoms of a non-metal or metalloid to those atoms.", "The values leave out spin–orbit coupling.", "The remaining notes are on the crystal's structure and ground state.", "In a crystal of molecules, the gap in r²SCAN+rVV10 was typically 35 to 45% narrower than by G₀W₀ in our tests.", "With spin–orbit coupling a gap in r²SCAN+rVV10 is usually too narrow, so it needn't be nearer the real one than the gap without."], "structure": {"cell": {"a": 7.614, "b": 6.253, "c": 14.491, "beta": 118.24}, "sites": [["C", "4e", 0.0032, 0.1145, 0.1245], ["C", "4e", 0.0588, 0.0295, 0.9715], ["C", "4e", 0.1054, 0.572, 0.318], ["C", "4e", 0.4627, 0.0833, 0.4556], ["H", "4e", -0.0196, 0.2169, 0.6015], ["H", "4e", 0.0321, 0.1967, 0.9467], ["H", "4e", 0.1624, 0.096, 0.179], ["H", "4e", 0.2186, 0.0124, 0.0241], ["N", "4e", 0.1923, 0.538, 0.2725], ["I", "4e", 0.3911, 0.5508, 0.1408], ["F", "4e", 0.2644, 0.0589, 0.3953], ["F", "4e", 0.4959, 0.2198, 0.9976]], "relaxed_in": "r²SCAN+rVV10", "starting_structure": "a measured one from the Crystallography Open Database"}, "values": {"mean_charges_e": {"C": 0.56, "H": 0.06, "N": -1.33, "I": 0.21, "F": -0.68}, "charges_of_unlike_sites_e": {"C1": 0.1, "C2": 0.03, "C3": 0.97, "C4": 1.14, "H1": 0.09, "H2": 0.03, "H3": 0.09, "H4": 0.03}, "mean_basin_volumes_Å3": {"C": 7.8, "H": 6.5, "N": 22.1, "I": 43.4, "F": 14.3}}, "ground_state": {"method": "r²SCAN+rVV10", "program": "our DFT code", "energy_above_hull_meV_per_atom": 365, "magnetic_order": "none"}, "run_times": {"this_property": ["Our DFT code, r²SCAN+rVV10 single point with Bader charges (48 atoms, 80 k-points): 52 s on 16 vCPUs (Intel Xeon)."]}}